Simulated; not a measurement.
{"material": "amorphous Si₀.₉Ba₀.₁O₁.₉ on GaN", "family": "amorphous insulators on GaN and silicon carbide", "design": {"channel": "GaN", "host": "Si", "guest": "Ba", "share": 0.1, "nitrogen": 0}, "what": "one periodic stack of amorphous Si₀.₉Ba₀.₁O₁.₉ and GaN(0001), with two interfaces", "formula": "Ba4Ga120H18N120O87Si37", "method": "Quenched from the melt with the learned potential PET-MAD, and partly relaxed in r²SCAN with the channel's inner planes held. The barriers use this stack's line-up, HSE06 edges for the channel, and dielectric-dependent PBE0 edges for the vibrating glass. The channel is two mirrored halves, whose backs are capped with hydrogen and face each other across a gap.", "check_against_measurements": {"summary": "Barriers for holes were compared with 18 photoemission values from three groups, mostly of simple oxides on GaN. A change of insulator within one group's values was 0.63 eV off, against 1.03 eV for predicting no change, but among the metal oxides alone it was hardly better than predicting no change. Barriers for electrons failed the same check (1.6 eV off, no better than no change), and oxynitrides, the interface's own dipole and the other properties are unchecked.", "properties": {"barrier for holes": {"bar": "missed, with an error in a change of 0.63 eV, where 0.5 was allowed and predicting no change gives 1.03", "least_change_taken_as_resolved": "0.65 eV"}}, "failed": {"barrier for electrons": "an error in a change of 1.63 eV, against a bar of 0.50 and 1.60 for predicting no change"}}, "known_limit": "Against 12 measured cases on GaN and SiC, ten of this method's conduction edges were within about 0.8 eV, as often high as low. MgO's was about 3 eV too low, and that of an oxide of Al and Ti 1.5 eV too high. So a change in the barrier for electrons between insulators was no better than predicting none.", "caveats": ["By our own rule, a cell is partly crystallised if its cations' strongest Bragg peak is over half a perfect crystal's. Glassy ones have 0.15 to 0.4 of it, and some lie between.", "The hybrid's gaps of these glasses can miss those of real films by about 2 eV either way. Silica's is 9.9 eV against a measured 8.9 (Afanas'ev and Stesmans, 2000), and MgO's barriers on GaN are 2.3 eV for holes and 0.1 for electrons, against a measured 1.2 and 2.8 (Supardan and colleagues, 2019)."], "against_photoemission": "This very pair wasn't compared. In the check's SiO₂ on GaN, the barrier for holes is within 0.1 eV of the median of 2 series of measurements (whose values span 1.2 eV). This design may miss by another amount.", "quench_ps": 13.8, "partly_crystallised": false, "strongest_bragg_peak_of_the_cations": 0.226, "barriers_ev": {"electrons": 4.838, "holes": 0.285}, "r2scan_gap_at_one_k_point_ev": 0.769, "largest_force_left_ev_angstrom": 0.056, "structure_from_learned_potential": {"lattice_angstrom": [[9.567, 5.524, 0.0], [-9.567, 5.524, 0.0], [0.0, 0.0, 48.43]], "sites_fractional": [["Ga", 0.0012, 0.4952, 0.5788], ["Ga", 0.1637, 0.827, 0.5789], ["Ga", 0.9979, 0.9988, 0.579], ["Ga", 0.1643, 0.3294, 0.5789], ["Ga", 0.3324, 0.6661, 0.5793], ["Ga", 0.3253, 0.155, 0.5825], ["Ga", 0.499, 0.4992, 0.5738], ["Ga", 0.6669, 0.8417, 0.5776], ["Ga", 0.5023, 0.9971, 0.5739], ["Ga", 0.6714, 0.3352, 0.581], ["Ga", 0.8329, 0.6684, 0.5806], ["Ga", 0.8378, 0.1659, 0.5809], ["N", 0.166, 0.663, 0.5659], ["N", 0.3336, 0.9964, 0.5662], ["N", 0.1685, 0.1641, 0.5665], ["N", 0.3325, 0.4984, 0.566], ["N", 0.4955, 0.83, 0.5635], ["N", 0.4968, 0.3278, 0.5689], ["N", 0.6657, 0.669, 0.5667], ["N", 0.8343, 0.0022, 0.565], ["N", 0.6685, 0.167, 0.5673], ["N", 0.8345, 0.5018, 0.5669], ["N", 0.9986, 0.831, 0.5661], ["N", 0.9996, 0.331, 0.5646], ["Ga", 0.1664, 0.666, 0.5257], ["Ga", 0.3322, 0.9995, 0.5254], ["Ga", 0.1668, 0.1662, 0.5262], ["Ga", 0.3315, 0.4997, 0.5252], ["Ga", 0.4991, 0.832, 0.5241], ["Ga", 0.4992, 0.3304, 0.5261], ["Ga", 0.6683, 0.6685, 0.5253], ["Ga", 0.8343, 0.0015, 0.5254], ["Ga", 0.6691, 0.1679, 0.5258], ["Ga", 0.8343, 0.5008, 0.5263], ["Ga", 0.9996, 0.8331, 0.5259], ["Ga", 0.9997, 0.3329, 0.5254], ["N", 0.0, 0.5, 0.5125], ["N", 0.1667, 0.8333, 0.5125], ["N", 0.0, 0.0, 0.5125], ["N", 0.1667, 0.3333, 0.5125], ["N", 0.3333, 0.6667, 0.5125], ["N", 0.3333, 0.1667, 0.5125], ["N", 0.5, 0.5, 0.5125], ["N", 0.6667, 0.8333, 0.5125], ["N", 0.5, 0.0, 0.5125], ["N", 0.6667, 0.3333, 0.5125], ["N", 0.8333, 0.6667, 0.5125], ["N", 0.8333, 0.1667, 0.5125], ["Ga", 0.0, 0.5, 0.4721], ["Ga", 0.1667, 0.8333, 0.4721], ["Ga", 0.0, 0.0, 0.4721], ["Ga", 0.1667, 0.3333, 0.4721], ["Ga", 0.3333, 0.6667, 0.4721], ["Ga", 0.3333, 0.1667, 0.4721], ["Ga", 0.5, 0.5, 0.4721], ["Ga", 0.6667, 0.8333, 0.4721], ["Ga", 0.5, 0.0, 0.4721], ["Ga", 0.6667, 0.3333, 0.4721], ["Ga", 0.8333, 0.6667, 0.4721], ["Ga", 0.8333, 0.1667, 0.4721], ["N", 0.1667, 0.6667, 0.4589], ["N", 0.3333, 1.0, 0.4589], ["N", 0.1667, 0.1667, 0.4589], ["N", 0.3333, 0.5, 0.4589], ["N", 0.5, 0.8333, 0.4589], ["N", 0.5, 0.3333, 0.4589], ["N", 0.6667, 0.6667, 0.4589], ["N", 0.8333, 1.0, 0.4589], ["N", 0.6667, 0.1667, 0.4589], ["N", 0.8333, 0.5, 0.4589], ["N", 0.0, 0.8333, 0.4589], ["N", 1.0, 0.3333, 0.4589], ["Ga", 0.1667, 0.6667, 0.4185], ["Ga", 0.3333, 1.0, 0.4185], ["Ga", 0.1667, 0.1667, 0.4185], ["Ga", 0.3333, 0.5, 0.4185], ["Ga", 0.5, 0.8333, 0.4185], ["Ga", 0.5, 0.3333, 0.4185], ["Ga", 0.6667, 0.6667, 0.4185], ["Ga", 0.8333, 1.0, 0.4185], ["Ga", 0.6667, 0.1667, 0.4185], ["Ga", 0.8333, 0.5, 0.4185], ["Ga", 0.0, 0.8333, 0.4185], ["Ga", 1.0, 0.3333, 0.4185], ["N", 0.0, 0.5, 0.4052], ["N", 0.1667, 0.8333, 0.4052], ["N", 0.0, 0.0, 0.4052], ["N", 0.1667, 0.3333, 0.4052], ["N", 0.3333, 0.6667, 0.4052], ["N", 0.3333, 0.1667, 0.4052], ["N", 0.5, 0.5, 0.4052], ["N", 0.6667, 0.8333, 0.4052], ["N", 0.5, 0.0, 0.4052], ["N", 0.6667, 0.3333, 0.4052], ["N", 0.8333, 0.6667, 0.4052], ["N", 0.8333, 0.1667, 0.4052], ["Ga", 0.0, 0.5, 0.3648], ["Ga", 0.1667, 0.8333, 0.3648], ["Ga", 0.0, 0.0, 0.3648], ["Ga", 0.1667, 0.3333, 0.3648], ["Ga", 0.3333, 0.6667, 0.3648], ["Ga", 0.3333, 0.1667, 0.3648], ["Ga", 0.5, 0.5, 0.3648], ["Ga", 0.6667, 0.8333, 0.3648], ["Ga", 0.5, 0.0, 0.3648], ["Ga", 0.6667, 0.3333, 0.3648], ["Ga", 0.8333, 0.6667, 0.3648], ["Ga", 0.8333, 0.1667, 0.3648], ["N", 0.1667, 0.6667, 0.3516], ["N", 0.3333, 1.0, 0.3516], ["N", 0.1667, 0.1667, 0.3516], ["N", 0.3333, 0.5, 0.3516], ["N", 0.5, 0.8333, 0.3516], ["N", 0.5, 0.3333, 0.3516], ["N", 0.6667, 0.6667, 0.3516], ["N", 0.8333, 1.0, 0.3516], ["N", 0.6667, 0.1667, 0.3516], ["N", 0.8333, 0.5, 0.3516], ["N", 0.0, 0.8333, 0.3516], ["N", 1.0, 0.3333, 0.3516], ["H", 0.3333, 1.0, 0.3306], ["H", 0.1667, 0.1667, 0.3306], ["H", 0.3333, 0.5, 0.3306], ["H", 0.5, 0.8333, 0.3306], ["H", 0.6667, 0.6667, 0.3306], ["H", 0.6667, 0.1667, 0.3306], ["H", 0.8333, 0.5, 0.3306], ["H", 0.0, 0.8333, 0.3306], ["H", 1.0, 0.3333, 0.3306], ["Ga", 0.997, 0.4913, 0.0009], ["Ga", 0.1761, 0.8307, 0.0009], ["Ga", 0.0059, 0.9991, 0.0055], ["Ga", 0.1708, 0.3347, 0.0028], ["Ga", 0.3355, 0.6686, 0.0005], ["Ga", 0.328, 0.1589, 0.9995], ["Ga", 0.504, 0.5042, 0.9996], ["Ga", 0.6697, 0.8359, 0.9992], ["Ga", 0.5037, 0.0023, 0.9996], ["Ga", 0.6711, 0.3449, 0.9998], ["Ga", 0.839, 0.665, 0.9973], ["Ga", 0.839, 0.1671, 0.0002], ["N", 0.1644, 0.6555, 0.0143], ["N", 0.3386, 0.0008, 0.0142], ["N", 0.1682, 0.1667, 0.0148], ["N", 0.3401, 0.505, 0.0133], ["N", 0.5034, 0.8346, 0.0134], ["N", 0.4942, 0.3308, 0.012], ["N", 0.6729, 0.6694, 0.0116], ["N", 0.8376, 0.0002, 0.0134], ["N", 0.6721, 0.1731, 0.0109], ["N", 0.8389, 0.5047, 0.0142], ["N", 0.0078, 0.833, 0.0129], ["N", 0.0018, 0.3283, 0.0147], ["Ga", 0.1661, 0.6644, 0.054], ["Ga", 0.3341, 0.0002, 0.0538], ["Ga", 0.168, 0.1674, 0.0548], ["Ga", 0.3351, 0.5018, 0.0538], ["Ga", 0.5002, 0.8335, 0.0535], ["Ga", 0.4987, 0.3327, 0.053], ["Ga", 0.6682, 0.6671, 0.0528], ["Ga", 0.8329, 0.0001, 0.0542], ["Ga", 0.6671, 0.1678, 0.0529], ["Ga", 0.8344, 0.5012, 0.0538], ["Ga", 0.0008, 0.8314, 0.0538], ["Ga", 1.0, 0.333, 0.0543], ["N", 0.0, 0.5, 0.0668], ["N", 0.1667, 0.8333, 0.0668], ["N", 0.0, 0.0, 0.0668], ["N", 0.1667, 0.3333, 0.0668], ["N", 0.3333, 0.6667, 0.0668], ["N", 0.3333, 0.1667, 0.0668], ["N", 0.5, 0.5, 0.0668], ["N", 0.6667, 0.8333, 0.0668], ["N", 0.5, 0.0, 0.0668], ["N", 0.6667, 0.3333, 0.0668], ["N", 0.8333, 0.6667, 0.0668], ["N", 0.8333, 0.1667, 0.0668], ["Ga", 0.0, 0.5, 0.1073], ["Ga", 0.1667, 0.8333, 0.1073], ["Ga", 0.0, 0.0, 0.1073], ["Ga", 0.1667, 0.3333, 0.1073], ["Ga", 0.3333, 0.6667, 0.1073], ["Ga", 0.3333, 0.1667, 0.1073], ["Ga", 0.5, 0.5, 0.1073], ["Ga", 0.6667, 0.8333, 0.1073], ["Ga", 0.5, 0.0, 0.1073], ["Ga", 0.6667, 0.3333, 0.1073], ["Ga", 0.8333, 0.6667, 0.1073], ["Ga", 0.8333, 0.1667, 0.1073], ["N", 0.1667, 0.6667, 0.1205], ["N", 0.3333, 1.0, 0.1205], ["N", 0.1667, 0.1667, 0.1205], ["N", 0.3333, 0.5, 0.1205], ["N", 0.5, 0.8333, 0.1205], ["N", 0.5, 0.3333, 0.1205], ["N", 0.6667, 0.6667, 0.1205], ["N", 0.8333, 1.0, 0.1205], ["N", 0.6667, 0.1667, 0.1205], ["N", 0.8333, 0.5, 0.1205], ["N", 0.0, 0.8333, 0.1205], ["N", 1.0, 0.3333, 0.1205], ["Ga", 0.1667, 0.6667, 0.1609], ["Ga", 0.3333, 1.0, 0.1609], ["Ga", 0.1667, 0.1667, 0.1609], ["Ga", 0.3333, 0.5, 0.1609], ["Ga", 0.5, 0.8333, 0.1609], ["Ga", 0.5, 0.3333, 0.1609], ["Ga", 0.6667, 0.6667, 0.1609], ["Ga", 0.8333, 1.0, 0.1609], ["Ga", 0.6667, 0.1667, 0.1609], ["Ga", 0.8333, 0.5, 0.1609], ["Ga", 0.0, 0.8333, 0.1609], ["Ga", 1.0, 0.3333, 0.1609], ["N", 0.0, 0.5, 0.1741], ["N", 0.1667, 0.8333, 0.1741], ["N", 0.0, 0.0, 0.1741], ["N", 0.1667, 0.3333, 0.1741], ["N", 0.3333, 0.6667, 0.1741], ["N", 0.3333, 0.1667, 0.1741], ["N", 0.5, 0.5, 0.1741], ["N", 0.6667, 0.8333, 0.1741], ["N", 0.5, 0.0, 0.1741], ["N", 0.6667, 0.3333, 0.1741], ["N", 0.8333, 0.6667, 0.1741], ["N", 0.8333, 0.1667, 0.1741], ["Ga", 0.0, 0.5, 0.2145], ["Ga", 0.1667, 0.8333, 0.2145], ["Ga", 0.0, 0.0, 0.2145], ["Ga", 0.1667, 0.3333, 0.2145], ["Ga", 0.3333, 0.6667, 0.2145], ["Ga", 0.3333, 0.1667, 0.2145], ["Ga", 0.5, 0.5, 0.2145], ["Ga", 0.6667, 0.8333, 0.2145], ["Ga", 0.5, 0.0, 0.2145], ["Ga", 0.6667, 0.3333, 0.2145], ["Ga", 0.8333, 0.6667, 0.2145], ["Ga", 0.8333, 0.1667, 0.2145], ["N", 0.1667, 0.6667, 0.2277], ["N", 0.3333, 1.0, 0.2277], ["N", 0.1667, 0.1667, 0.2277], ["N", 0.3333, 0.5, 0.2277], ["N", 0.5, 0.8333, 0.2277], ["N", 0.5, 0.3333, 0.2277], ["N", 0.6667, 0.6667, 0.2277], ["N", 0.8333, 1.0, 0.2277], ["N", 0.6667, 0.1667, 0.2277], ["N", 0.8333, 0.5, 0.2277], ["N", 0.0, 0.8333, 0.2277], ["N", 1.0, 0.3333, 0.2277], ["H", 0.3333, 1.0, 0.2488], ["H", 0.1667, 0.1667, 0.2488], ["H", 0.3333, 0.5, 0.2488], ["H", 0.5, 0.8333, 0.2488], ["H", 0.6667, 0.6667, 0.2488], ["H", 0.6667, 0.1667, 0.2488], ["H", 0.8333, 0.5, 0.2488], ["H", 0.0, 0.8333, 0.2488], ["H", 1.0, 0.3333, 0.2488], ["O", 0.699, 0.7688, 0.7747], ["O", 0.0222, 0.3522, 0.6617], ["O", 0.7279, 0.3053, 0.6711], ["O", 0.365, 0.6883, 0.616], ["Si", 0.9671, 0.9689, 0.6477], ["O", 0.7764, 0.2837, 0.9239], ["O", 0.4723, 0.4359, 0.8593], ["O", 0.7094, 0.354, 0.7746], ["Ba", 0.2939, 0.2128, 0.8351], ["O", 0.694, 0.3563, 0.6182], ["O", 0.194, 0.3464, 0.9664], ["O", 0.2203, 0.5511, 0.7471], ["O", 0.6893, 0.8763, 0.9624], ["O", 0.0193, 0.4784, 0.6165], ["Si", 0.7964, 0.0708, 0.8798], ["Si", 0.5852, 0.1075, 0.8531], ["Si", 0.0182, 0.8329, 0.8099], ["Si", 0.5535, 0.4313, 0.678], ["Si", 0.9676, 0.7214, 0.7661], ["Si", 0.9497, 0.8143, 0.9357], ["Si", 0.7808, 0.2889, 0.756], ["O", 0.5978, 0.6362, 0.823], ["Si", 0.7244, 0.6831, 0.6434], ["O", 0.314, 0.928, 0.6592], ["Si", 0.478, 0.9773, 0.6617], ["O", 0.6002, 0.6518, 0.727], ["O", 0.8918, 0.0264, 0.8626], ["O", 0.6541, 0.4265, 0.8233], ["O", 0.3271, 0.0734, 0.9117], ["O", 0.7407, 0.6137, 0.8637], ["Si", 0.7036, 0.1871, 0.6953], ["O", 0.833, 0.9096, 0.7294], ["O", 0.4962, 0.9808, 0.9621], ["Si", 0.9874, 0.2183, 0.6836], ["O", 0.1951, 0.416, 0.8367], ["Si", 0.7466, 0.762, 0.7426], ["O", 0.9413, 0.2801, 0.8123], ["O", 0.1873, 0.3581, 0.7831], ["O", 0.9371, 0.6695, 0.7989], ["Si", 0.3016, 0.4843, 0.7633], ["O", 0.8538, 0.4871, 0.8893], ["O", 0.546, 0.0561, 0.6903], ["Ba", 0.0172, 0.1112, 0.754], ["O", 0.3622, 0.42, 0.7404], ["O", 0.2284, 0.7914, 0.9683], ["Si", 0.5868, 0.4467, 0.9441], ["O", 0.1948, 0.861, 0.8767], ["O", 0.1532, 0.334, 0.616], ["O", 0.2025, 0.2172, 0.9219], ["O", 0.5877, 0.4981, 0.7775], ["O", 0.0874, 0.9279, 0.6557], ["O", 0.0382, 0.3311, 0.9242], ["O", 0.7645, 0.1518, 0.7727], ["Si", 0.0843, 0.5396, 0.7624], ["Si", 0.2738, 0.8773, 0.8466], ["O", 0.1094, 0.8627, 0.9288], ["Si", 0.3036, 0.1636, 0.9351], ["O", 0.8652, 0.2417, 0.8782], ["O", 0.4178, 0.0354, 0.8493], ["O", 0.3899, 0.697, 0.9596], ["Ba", 0.3884, 0.62, 0.8647], ["Si", 0.5159, 0.7696, 0.6306], ["O", 0.858, 0.1482, 0.9597], ["O", 0.8422, 0.684, 0.7451], ["O", 0.441, 0.2329, 0.7946], ["O", 0.0558, 0.1058, 0.8151], ["Si", 0.1853, 0.345, 0.9336], ["O", 0.0015, 0.1077, 0.6635], ["O", 0.8112, 0.6629, 0.6184], ["O", 0.6836, 0.4447, 0.9683], ["Si", 0.7829, 0.318, 0.8905], ["O", 0.9372, 0.9552, 0.9429], ["Si", 0.7829, 0.5866, 0.8933], ["O", 0.5705, 0.6569, 0.6355], ["Si", 0.6134, 0.5206, 0.8425], ["Si", 0.3676, 0.837, 0.9509], ["O", 0.4551, 0.2955, 0.9411], ["Si", 0.4908, 0.493, 0.7193], ["Si", 0.7881, 0.1501, 0.806], ["O", 0.6538, 0.5019, 0.9148], ["O", 0.8711, 0.2032, 0.6174], ["Si", 0.1086, 0.3952, 0.8097], ["O", 0.4249, 0.603, 0.7821], ["O", 0.4446, 0.4859, 0.686], ["O", 0.966, 0.9825, 0.6151], ["O", 0.784, 0.0054, 0.8136], ["O", 0.7018, 0.5606, 0.6655], ["O", 0.0736, 0.256, 0.7108], ["O", 0.5025, 0.8463, 0.658], ["Si", 0.6192, 0.2635, 0.6447], ["O", 0.1546, 0.8137, 0.6165], ["O", 0.5195, 0.5448, 0.958], ["Si", 0.9054, 0.304, 0.9427], ["O", 0.6379, 0.8906, 0.6118], ["O", 0.5723, 0.4047, 0.7109], ["O", 0.1672, 0.8956, 0.8255], ["O", 0.8742, 0.7379, 0.9073], ["O", 0.0452, 0.8885, 0.7768], ["O", 0.252, 0.0923, 0.9653], ["Si", 0.238, 0.905, 0.9079], ["Si", 0.8086, 0.9887, 0.9429], ["O", 0.6369, 0.0065, 0.8679], ["O", 0.3099, 0.7619, 0.8404], ["O", 0.5522, 0.0977, 0.6374], ["O", 0.312, 0.4926, 0.9225], ["O", 0.9453, 0.3979, 0.7518], ["O", 0.0715, 0.6734, 0.7535], ["O", 0.8186, 0.1445, 0.6894], ["O", 0.7107, 0.2427, 0.7259], ["O", 0.105, 0.5293, 0.7954], ["O", 0.294, 0.0944, 0.6185], ["Ba", 0.975, 0.6014, 0.6542], ["O", 0.7847, 0.0233, 0.9121], ["Si", 0.59, 0.3654, 0.7922], ["Si", 0.2184, 0.9522, 0.6364], ["Si", 0.9134, 0.0018, 0.8296], ["O", 0.8201, 0.833, 0.6577], ["O", 0.9049, 0.8501, 0.828], ["O", 0.3329, 0.8373, 0.9186], ["Si", 0.4521, 0.623, 0.9364], ["Si", 0.5798, 0.63, 0.7897], ["O", 0.6677, 0.1579, 0.8239], ["Si", 0.017, 0.3345, 0.6281], ["O", 0.5032, 0.3012, 0.657], ["O", 0.6332, 0.2401, 0.8746], ["O", 0.8905, 0.7133, 0.9617], ["O", 0.5481, 0.722, 0.9138], ["O", 0.9391, 0.4166, 0.9662]]}, "structure_after_r2scan": {"lattice_angstrom": [[9.567, 5.524, 0.0], [-9.567, 5.524, 0.0], [0.0, 0.0, 48.43]], "sites_fractional": [["Ga", 0.9995, 0.4974, 0.579], ["Ga", 0.1661, 0.8296, 0.5799], ["Ga", 0.9976, 0.9993, 0.5796], ["Ga", 0.163, 0.3293, 0.5796], ["Ga", 0.3305, 0.6652, 0.5788], ["Ga", 0.3271, 0.1543, 0.582], ["Ga", 0.499, 0.4995, 0.5741], ["Ga", 0.6622, 0.8427, 0.5769], ["Ga", 0.5103, 0.991, 0.5786], ["Ga", 0.669, 0.3345, 0.5813], ["Ga", 0.8341, 0.67, 0.5808], ["Ga", 0.8372, 0.1687, 0.5811], ["N", 0.1645, 0.6642, 0.566], ["N", 0.3397, 0.9952, 0.5674], ["N", 0.1681, 0.1644, 0.5668], ["N", 0.3314, 0.4974, 0.5663], ["N", 0.492, 0.8241, 0.5621], ["N", 0.4961, 0.3283, 0.5681], ["N", 0.666, 0.6707, 0.567], ["N", 0.8329, 0.0024, 0.5655], ["N", 0.6679, 0.1673, 0.5675], ["N", 0.8323, 0.5022, 0.567], ["N", 0.0002, 0.8333, 0.5664], ["N", 0.0, 0.333, 0.5647], ["Ga", 0.1662, 0.6665, 0.526], ["Ga", 0.3344, 0.9989, 0.5266], ["Ga", 0.1669, 0.1665, 0.5265], ["Ga", 0.3313, 0.4998, 0.5255], ["Ga", 0.4986, 0.8324, 0.5238], ["Ga", 0.4991, 0.3303, 0.5262], ["Ga", 0.6684, 0.6688, 0.5256], ["Ga", 0.8343, 0.0018, 0.5257], ["Ga", 0.6676, 0.1669, 0.5266], ["Ga", 0.8338, 0.5006, 0.5265], ["Ga", 0.0003, 0.8336, 0.5263], ["Ga", 0.9996, 0.3331, 0.5256], ["N", 0.0, 0.5, 0.5125], ["N", 0.1667, 0.8333, 0.5125], ["N", 0.0, 0.0, 0.5125], ["N", 0.1667, 0.3333, 0.5125], ["N", 0.3333, 0.6667, 0.5125], ["N", 0.3333, 0.1667, 0.5125], ["N", 0.5, 0.5, 0.5125], ["N", 0.6667, 0.8333, 0.5125], ["N", 0.5, 0.0, 0.5125], ["N", 0.6667, 0.3333, 0.5125], ["N", 0.8333, 0.6667, 0.5125], ["N", 0.8333, 0.1667, 0.5125], ["Ga", 0.0, 0.5, 0.4721], ["Ga", 0.1667, 0.8333, 0.4721], ["Ga", 0.0, 0.0, 0.4721], ["Ga", 0.1667, 0.3333, 0.4721], ["Ga", 0.3333, 0.6667, 0.4721], ["Ga", 0.3333, 0.1667, 0.4721], ["Ga", 0.5, 0.5, 0.4721], ["Ga", 0.6667, 0.8333, 0.4721], ["Ga", 0.5, 0.0, 0.4721], ["Ga", 0.6667, 0.3333, 0.4721], ["Ga", 0.8333, 0.6667, 0.4721], ["Ga", 0.8333, 0.1667, 0.4721], ["N", 0.1667, 0.6667, 0.4589], ["N", 0.3333, 1.0, 0.4589], ["N", 0.1667, 0.1667, 0.4589], ["N", 0.3333, 0.5, 0.4589], ["N", 0.5, 0.8333, 0.4589], ["N", 0.5, 0.3333, 0.4589], ["N", 0.6667, 0.6667, 0.4589], ["N", 0.8333, 1.0, 0.4589], ["N", 0.6667, 0.1667, 0.4589], ["N", 0.8333, 0.5, 0.4589], ["N", 0.0, 0.8333, 0.4589], ["N", 1.0, 0.3333, 0.4589], ["Ga", 0.1667, 0.6667, 0.4185], ["Ga", 0.3333, 1.0, 0.4185], ["Ga", 0.1667, 0.1667, 0.4185], ["Ga", 0.3333, 0.5, 0.4185], ["Ga", 0.5, 0.8333, 0.4185], ["Ga", 0.5, 0.3333, 0.4185], ["Ga", 0.6667, 0.6667, 0.4185], ["Ga", 0.8333, 1.0, 0.4185], ["Ga", 0.6667, 0.1667, 0.4185], ["Ga", 0.8333, 0.5, 0.4185], ["Ga", 0.0, 0.8333, 0.4185], ["Ga", 1.0, 0.3333, 0.4185], ["N", 0.0, 0.5, 0.4052], ["N", 0.1667, 0.8333, 0.4052], ["N", 0.0, 0.0, 0.4052], ["N", 0.1667, 0.3333, 0.4052], ["N", 0.3333, 0.6667, 0.4052], ["N", 0.3333, 0.1667, 0.4052], ["N", 0.5, 0.5, 0.4052], ["N", 0.6667, 0.8333, 0.4052], ["N", 0.5, 0.0, 0.4052], ["N", 0.6667, 0.3333, 0.4052], ["N", 0.8333, 0.6667, 0.4052], ["N", 0.8333, 0.1667, 0.4052], ["Ga", 0.0, 0.5, 0.3648], ["Ga", 0.1667, 0.8333, 0.3648], ["Ga", 0.0, 0.0, 0.3648], ["Ga", 0.1667, 0.3333, 0.3648], ["Ga", 0.3333, 0.6667, 0.3648], ["Ga", 0.3333, 0.1667, 0.3648], ["Ga", 0.5, 0.5, 0.3648], ["Ga", 0.6667, 0.8333, 0.3648], ["Ga", 0.5, 0.0, 0.3648], ["Ga", 0.6667, 0.3333, 0.3648], ["Ga", 0.8333, 0.6667, 0.3648], ["Ga", 0.8333, 0.1667, 0.3648], ["N", 0.1667, 0.6667, 0.3516], ["N", 0.3333, 1.0, 0.3516], ["N", 0.1667, 0.1667, 0.3516], ["N", 0.3333, 0.5, 0.3516], ["N", 0.5, 0.8333, 0.3516], ["N", 0.5, 0.3333, 0.3516], ["N", 0.6667, 0.6667, 0.3516], ["N", 0.8333, 1.0, 0.3516], ["N", 0.6667, 0.1667, 0.3516], ["N", 0.8333, 0.5, 0.3516], ["N", 0.0, 0.8333, 0.3516], ["N", 1.0, 0.3333, 0.3516], ["H", 0.3333, 1.0, 0.3306], ["H", 0.1667, 0.1667, 0.3306], ["H", 0.3333, 0.5, 0.3306], ["H", 0.5, 0.8333, 0.3306], ["H", 0.6667, 0.6667, 0.3306], ["H", 0.6667, 0.1667, 0.3306], ["H", 0.8333, 0.5, 0.3306], ["H", 0.0, 0.8333, 0.3306], ["H", 1.0, 0.3333, 0.3306], ["Ga", 0.9965, 0.4935, 0.0006], ["Ga", 0.1713, 0.8311, 0.0006], ["Ga", 0.0063, 0.0006, 0.0038], ["Ga", 0.1681, 0.3345, 0.0026], ["Ga", 0.3348, 0.6681, 0.0007], ["Ga", 0.3245, 0.1584, 0.9994], ["Ga", 0.5024, 0.5046, 0.9994], ["Ga", 0.6685, 0.8376, 0.9989], ["Ga", 0.4998, 0.001, 0.999], ["Ga", 0.6694, 0.3476, 0.999], ["Ga", 0.8363, 0.6667, 0.9969], ["Ga", 0.8368, 0.1683, 1.0], ["N", 0.1648, 0.6578, 0.014], ["N", 0.3356, 0.0004, 0.014], ["N", 0.1666, 0.1679, 0.0149], ["N", 0.3381, 0.5043, 0.0133], ["N", 0.5022, 0.8352, 0.0134], ["N", 0.4923, 0.3309, 0.0119], ["N", 0.6705, 0.6704, 0.0116], ["N", 0.8376, 0.0018, 0.0129], ["N", 0.6689, 0.1735, 0.0104], ["N", 0.8373, 0.506, 0.0138], ["N", 0.0051, 0.8339, 0.0131], ["N", 0.9996, 0.3296, 0.0146], ["Ga", 0.1661, 0.6649, 0.0538], ["Ga", 0.3338, 0.0002, 0.0536], ["Ga", 0.1674, 0.1671, 0.0546], ["Ga", 0.3348, 0.5015, 0.0537], ["Ga", 0.5002, 0.8338, 0.0534], ["Ga", 0.4983, 0.3326, 0.0529], ["Ga", 0.6679, 0.6675, 0.0526], ["Ga", 0.8334, 0.0003, 0.0538], ["Ga", 0.6664, 0.1679, 0.0525], ["Ga", 0.8342, 0.5015, 0.0535], ["Ga", 0.0006, 0.8322, 0.0536], ["Ga", 0.9997, 0.3331, 0.0542], ["N", 0.0, 0.5, 0.0668], ["N", 0.1667, 0.8333, 0.0668], ["N", 0.0, 0.0, 0.0668], ["N", 0.1667, 0.3333, 0.0668], ["N", 0.3333, 0.6667, 0.0668], ["N", 0.3333, 0.1667, 0.0668], ["N", 0.5, 0.5, 0.0668], ["N", 0.6667, 0.8333, 0.0668], ["N", 0.5, 0.0, 0.0668], ["N", 0.6667, 0.3333, 0.0668], ["N", 0.8333, 0.6667, 0.0668], ["N", 0.8333, 0.1667, 0.0668], ["Ga", 0.0, 0.5, 0.1073], ["Ga", 0.1667, 0.8333, 0.1073], ["Ga", 0.0, 0.0, 0.1073], ["Ga", 0.1667, 0.3333, 0.1073], ["Ga", 0.3333, 0.6667, 0.1073], ["Ga", 0.3333, 0.1667, 0.1073], ["Ga", 0.5, 0.5, 0.1073], ["Ga", 0.6667, 0.8333, 0.1073], ["Ga", 0.5, 0.0, 0.1073], ["Ga", 0.6667, 0.3333, 0.1073], ["Ga", 0.8333, 0.6667, 0.1073], ["Ga", 0.8333, 0.1667, 0.1073], ["N", 0.1667, 0.6667, 0.1205], ["N", 0.3333, 1.0, 0.1205], ["N", 0.1667, 0.1667, 0.1205], ["N", 0.3333, 0.5, 0.1205], ["N", 0.5, 0.8333, 0.1205], ["N", 0.5, 0.3333, 0.1205], ["N", 0.6667, 0.6667, 0.1205], ["N", 0.8333, 1.0, 0.1205], ["N", 0.6667, 0.1667, 0.1205], ["N", 0.8333, 0.5, 0.1205], ["N", 0.0, 0.8333, 0.1205], ["N", 1.0, 0.3333, 0.1205], ["Ga", 0.1667, 0.6667, 0.1609], ["Ga", 0.3333, 1.0, 0.1609], ["Ga", 0.1667, 0.1667, 0.1609], ["Ga", 0.3333, 0.5, 0.1609], ["Ga", 0.5, 0.8333, 0.1609], ["Ga", 0.5, 0.3333, 0.1609], ["Ga", 0.6667, 0.6667, 0.1609], ["Ga", 0.8333, 1.0, 0.1609], ["Ga", 0.6667, 0.1667, 0.1609], ["Ga", 0.8333, 0.5, 0.1609], ["Ga", 0.0, 0.8333, 0.1609], ["Ga", 1.0, 0.3333, 0.1609], ["N", 0.0, 0.5, 0.1741], ["N", 0.1667, 0.8333, 0.1741], ["N", 0.0, 0.0, 0.1741], ["N", 0.1667, 0.3333, 0.1741], ["N", 0.3333, 0.6667, 0.1741], ["N", 0.3333, 0.1667, 0.1741], ["N", 0.5, 0.5, 0.1741], ["N", 0.6667, 0.8333, 0.1741], ["N", 0.5, 0.0, 0.1741], ["N", 0.6667, 0.3333, 0.1741], ["N", 0.8333, 0.6667, 0.1741], ["N", 0.8333, 0.1667, 0.1741], ["Ga", 0.0, 0.5, 0.2145], ["Ga", 0.1667, 0.8333, 0.2145], ["Ga", 0.0, 0.0, 0.2145], ["Ga", 0.1667, 0.3333, 0.2145], ["Ga", 0.3333, 0.6667, 0.2145], ["Ga", 0.3333, 0.1667, 0.2145], ["Ga", 0.5, 0.5, 0.2145], ["Ga", 0.6667, 0.8333, 0.2145], ["Ga", 0.5, 0.0, 0.2145], ["Ga", 0.6667, 0.3333, 0.2145], ["Ga", 0.8333, 0.6667, 0.2145], ["Ga", 0.8333, 0.1667, 0.2145], ["N", 0.1667, 0.6667, 0.2277], ["N", 0.3333, 1.0, 0.2277], ["N", 0.1667, 0.1667, 0.2277], ["N", 0.3333, 0.5, 0.2277], ["N", 0.5, 0.8333, 0.2277], ["N", 0.5, 0.3333, 0.2277], ["N", 0.6667, 0.6667, 0.2277], ["N", 0.8333, 1.0, 0.2277], ["N", 0.6667, 0.1667, 0.2277], ["N", 0.8333, 0.5, 0.2277], ["N", 0.0, 0.8333, 0.2277], ["N", 1.0, 0.3333, 0.2277], ["H", 0.3333, 1.0, 0.2488], ["H", 0.1667, 0.1667, 0.2488], ["H", 0.3333, 0.5, 0.2488], ["H", 0.5, 0.8333, 0.2488], ["H", 0.6667, 0.6667, 0.2488], ["H", 0.6667, 0.1667, 0.2488], ["H", 0.8333, 0.5, 0.2488], ["H", 0.0, 0.8333, 0.2488], ["H", 1.0, 0.3333, 0.2488], ["O", 0.6885, 0.8059, 0.7747], ["O", 0.0165, 0.3657, 0.6617], ["O", 0.7238, 0.3235, 0.6712], ["O", 0.362, 0.6992, 0.6156], ["Si", 0.9713, 0.988, 0.6484], ["O", 0.7678, 0.293, 0.9249], ["O", 0.454, 0.4677, 0.8598], ["O", 0.6861, 0.3795, 0.7731], ["Ba", 0.288, 0.2446, 0.8332], ["O", 0.6757, 0.3687, 0.6182], ["O", 0.1807, 0.3402, 0.9661], ["O", 0.2068, 0.5862, 0.7468], ["O", 0.6778, 0.8804, 0.9624], ["O", 0.0113, 0.4871, 0.6168], ["Si", 0.7804, 0.0837, 0.8798], ["Si", 0.5752, 0.1308, 0.8533], ["Si", 0.0066, 0.8563, 0.8102], ["Si", 0.5467, 0.4592, 0.6785], ["Si", 0.9529, 0.7487, 0.7662], ["Si", 0.9352, 0.8207, 0.9348], ["Si", 0.7647, 0.3152, 0.7564], ["O", 0.5883, 0.6642, 0.8228], ["Si", 0.7329, 0.7068, 0.6419], ["O", 0.313, 0.9396, 0.6602], ["Si", 0.4779, 0.9951, 0.6628], ["O", 0.6027, 0.7033, 0.725], ["O", 0.8776, 0.0424, 0.8625], ["O", 0.6076, 0.4327, 0.8215], ["O", 0.3259, 0.0736, 0.9138], ["O", 0.726, 0.6156, 0.8627], ["Si", 0.702, 0.2076, 0.6961], ["O", 0.8434, 0.9598, 0.7321], ["O", 0.475, 0.9739, 0.9618], ["Si", 0.9866, 0.2365, 0.6845], ["O", 0.1856, 0.445, 0.8358], ["Si", 0.7451, 0.809, 0.743], ["O", 0.9328, 0.3089, 0.8114], ["O", 0.1801, 0.3944, 0.7818], ["O", 0.9225, 0.6933, 0.7986], ["Si", 0.2944, 0.5247, 0.7625], ["O", 0.8436, 0.5002, 0.8909], ["O", 0.5467, 0.0718, 0.6914], ["Ba", 0.067, 0.1484, 0.7532], ["O", 0.3605, 0.4715, 0.7386], ["O", 0.2035, 0.7898, 0.9665], ["Si", 0.5744, 0.4478, 0.9442], ["O", 0.1942, 0.8741, 0.8754], ["O", 0.1494, 0.3453, 0.6164], ["O", 0.1972, 0.2168, 0.9216], ["O", 0.5798, 0.5373, 0.7758], ["O", 0.0927, 0.9502, 0.6561], ["O", 0.0266, 0.3255, 0.9238], ["O", 0.7465, 0.1799, 0.7733], ["Si", 0.069, 0.5681, 0.7626], ["Si", 0.2705, 0.9038, 0.8447], ["O", 0.0913, 0.8671, 0.9254], ["Si", 0.294, 0.1617, 0.9362], ["O", 0.8524, 0.2551, 0.8787], ["O", 0.4089, 0.065, 0.8483], ["O", 0.3711, 0.6929, 0.9599], ["Ba", 0.3702, 0.647, 0.8647], ["Si", 0.5133, 0.7962, 0.6289], ["O", 0.8455, 0.1512, 0.9596], ["O", 0.8315, 0.7205, 0.745], ["O", 0.4069, 0.2663, 0.7871], ["O", 0.0459, 0.131, 0.8151], ["Si", 0.1748, 0.3418, 0.9334], ["O", 0.9974, 0.1239, 0.6643], ["O", 0.8225, 0.6817, 0.6184], ["O", 0.6777, 0.4537, 0.9682], ["Si", 0.7716, 0.3312, 0.8917], ["O", 0.925, 0.9628, 0.9422], ["Si", 0.7617, 0.59, 0.8931], ["O", 0.595, 0.7056, 0.6293], ["Si", 0.5921, 0.541, 0.8419], ["Si", 0.3456, 0.8308, 0.9506], ["O", 0.4431, 0.2938, 0.9448], ["Si", 0.4931, 0.5429, 0.7182], ["Si", 0.7791, 0.1781, 0.806], ["O", 0.6297, 0.4956, 0.9139], ["O", 0.8673, 0.2123, 0.6174], ["Si", 0.0989, 0.4257, 0.809], ["O", 0.4156, 0.6405, 0.782], ["O", 0.4463, 0.5264, 0.6844], ["O", 0.9654, 0.0001, 0.6156], ["O", 0.7739, 0.0335, 0.814], ["O", 0.6923, 0.5784, 0.6634], ["O", 0.0828, 0.2838, 0.7102], ["O", 0.5066, 0.8667, 0.6575], ["Si", 0.6095, 0.2823, 0.6459], ["O", 0.1532, 0.8233, 0.6176], ["O", 0.5084, 0.5473, 0.9579], ["Si", 0.8976, 0.3072, 0.9426], ["O", 0.6093, 0.9266, 0.6074], ["O", 0.5709, 0.4486, 0.7116], ["O", 0.1557, 0.9199, 0.8258], ["O", 0.8432, 0.7394, 0.9082], ["O", 0.038, 0.9139, 0.7774], ["O", 0.2349, 0.0871, 0.966], ["Si", 0.2279, 0.908, 0.9071], ["Si", 0.7942, 0.9929, 0.9422], ["O", 0.6213, 0.0244, 0.868], ["O", 0.3151, 0.7974, 0.8361], ["O", 0.5472, 0.1169, 0.6389], ["O", 0.2995, 0.4913, 0.9226], ["O", 0.9294, 0.4275, 0.7524], ["O", 0.0541, 0.6998, 0.7524], ["O", 0.8195, 0.168, 0.6911], ["O", 0.7026, 0.2701, 0.7256], ["O", 0.0928, 0.5602, 0.7953], ["O", 0.2958, 0.1037, 0.6185], ["Ba", 0.9726, 0.6024, 0.6588], ["O", 0.7671, 0.03, 0.9119], ["Si", 0.5615, 0.3913, 0.7886], ["Si", 0.2188, 0.9632, 0.6369], ["Si", 0.9023, 0.0264, 0.8292], ["O", 0.8259, 0.8504, 0.6583], ["O", 0.892, 0.8739, 0.8275], ["O", 0.3118, 0.8285, 0.9181], ["Si", 0.4378, 0.6229, 0.9364], ["Si", 0.5706, 0.6659, 0.7894], ["O", 0.6619, 0.1878, 0.8249], ["Si", 0.0121, 0.3447, 0.6283], ["O", 0.4959, 0.3207, 0.6595], ["O", 0.6216, 0.2585, 0.876], ["O", 0.8871, 0.7265, 0.9619], ["O", 0.5321, 0.7276, 0.9144], ["O", 0.9384, 0.4221, 0.9659]]}, "definitions": "The barrier for holes is the channel's valence edge less the insulator's, and that for electrons is the insulator's conduction edge less the channel's. By our own rule, the glass's valence edge passes over one filled level for every 20 anions, which in oxides usually puts it 0.2 to 0.7 eV under the highest, and with nitrogen can put it further. Its conduction edge passes over up to as many empty levels that are spread over fewer than ten atoms.", "run_times": ["r²SCAN and HSE06 on the channel's crystal (4 atoms): 11 s on 16 vCPUs (Intel Xeon).", "melt, quench and vibrations of the glass with PET-MAD, 6 runs (113 atoms): 2,093 to 2,197 s each on 4 vCPUs (AMD EPYC).", "r²SCAN relaxation of the glass in the DFT code, 6 runs (113 atoms): 228 to 357 s each on 16 vCPUs (AMD EPYC, Intel Xeon).", "levels of the glass in the DFT code, once with HSE06 and twice with dielectric-dependent PBE0, 6 runs (113 atoms): 229 to 503 s each on 16 vCPUs (AMD EPYC, Intel Xeon).", "melt and quench of the insulator on the channel with PET-MAD, 10 runs (296 atoms): 803 to 2,143 s each on 16 vCPUs (AMD EPYC, Intel Xeon).", "r²SCAN relaxation of the stack in the DFT code, 10 runs (386 atoms): 440 to 1,525 s each on 16 vCPUs (AMD EPYC, Intel Xeon)."]}